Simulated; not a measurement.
{"formula": "Mg2ZnS3", "space_group": "Cc", "property": "point defect", "of": {"defect": "Fe on Mg's site", "site": ["Mg", "4a", 0, 0.0836, 0]}, "method": {"name": "HSE06 supercell at one k-point, with the atoms held where r²SCAN left them after a search in PBEsol, and corrected for its size", "program": "VASP 6.6.1, with our DFT code for the band gap and the permittivities, and pydefect 0.10.1 for the correction", "known_error": "Twelve levels of V to Ni in five semiconductors, none an oxide or halide, lay 0.2 eV too near the valence band on average and up to 0.75."}, "notes": ["Where Fe has a partly filled d or f shell, its levels are less sure, since its structures and spins come from semilocal functionals, and a hybrid too can misplace such a shell.", "An electron that might trap itself beside it wasn't sought. Only the nearest neighbours are listed, so longer bonds may be left out.", "The remaining notes are on the crystal's structure and ground state.", "The gap in r²SCAN is typically 20 to 30% too narrow, by our tests."], "caution": "Some of these results are doubtful; see the notes after them.", "values": {"host_band_gap_eV": 4.1, "stable_charges": [1, 0, -1], "transition_levels": [{"charges": "+1/0", "above_valence_band_eV": 1.08, "below_conduction_band_eV": 3.01}, {"charges": "0/-1", "above_valence_band_eV": 3.92, "below_conduction_band_eV": 0.18}]}, "structure": {"cell": {"a": 6.821, "b": 11.833, "c": 6.811, "beta": 109.32}, "sites": [["Mg", "4a", 0, 0.0836, 0], ["Mg", "4a", 0.001, 0.2529, 0.5003], ["Zn", "4a", 0.0017, 0.4187, 0.0016], ["S", "4a", 0.3662, 0.4156, 0.1202], ["S", "4a", 0.3795, 0.2439, 0.6211], ["S", "4a", 0.3816, 0.0777, 0.1346]], "relaxed_in": "r²SCAN", "starting_structure": "a calculated one from the Alexandria database"}, "ground_state": {"method": "r²SCAN", "program": "our DFT code", "energy_above_hull_meV_per_atom": 31, "magnetic_order": "none"}, "notes_on_the_results": {"notes": ["Charges from +2 to −2 were calculated, in a supercell of 48 atoms whose images lie 10.4 Å apart. There, at one mean-value k-point, away from Γ, VASP relaxed 26 defect structures with PBEsol, and then, with r²SCAN, the best at each charge that the defect held. A relaxation stops, often at its first step in the second functional, once it is predicted to gain under 4 meV more in the first or 8 meV in the second, and that gain is counted. One that runs out of steps may have up to 50 meV left. The size correction (after Kumagai and Oba) uses a static permittivity of 7.0. Of two sites it is on the one that is lowest at a charge of 0, by 0.03 eV in PBEsol. Its other charges were started only there, and on another site its levels may differ.", "VASP then ran HSE06 on three of the defect's structures and on the perfect cell, with the atoms held. Those are the states that were stable in r²SCAN or might become so, with any other spin that lay lowest in PBEsol but that neither of the two could hold, and the hybrid hasn't tested any other charge. The valence-band top is the perfect cell's highest level, moved by r²SCAN's step from its k-point to the true top, and the gap of 4.1 eV is HSE06's by our DFT code.", "As the Fermi level rises through the gap, the defect's charge goes from +1 to 0, then −1. (+1/0) lies 1.08 eV above the valence-band top and 3.01 eV below the conduction-band bottom. (0/−1) lies 3.92 eV above the valence-band top and 0.18 eV below the conduction-band bottom.", "Counting from the valence-band top, the study from r²SCAN's energies, in the same gap, has (+1/0) at 1.58 eV; (0/−1) at 3.63 eV.", "At a charge of 0, with four unpaired electrons and 96% of the atoms' spin on one Fe, it has 4 S at 2.37 Å, where Mg had 4 S at 2.45 Å. At a charge of −1, with three unpaired electrons and 99% of the atoms' spin on one Fe, it has 4 S at 2.37 Å, where Mg had 4 S at 2.45 Å. At a charge of +1, with five unpaired electrons and 88% of the atoms' spin on one Fe, it has 4 S at 2.31 Å, where Mg had 4 S at 2.45 Å.", "HSE06 often makes so wide a gap too narrow, by a few tenths of an eV or, in the widest, by over 2 eV, so levels may lie further from one edge or both than is given, and one just inside the true gap may be missed."]}, "run_times": {"this_property": ["Our DFT code, r²SCAN single point (12 atoms, 36 k-points): 10 s on 4 vCPUs (Intel Xeon Platinum 8488C).", "Our DFT code, HSE06 single point with band energies (12 atoms, 3×3×3 k-mesh, bands at 2 k-points): 57 s on 16 vCPUs (AMD EPYC).", "Our DFT code, r²SCAN single point with band energies (12 atoms, 80 k-points, bands at 4 k-points): 16 s on 4 vCPUs (Intel Xeon 6975P-C).", "Our DFT code, r²SCAN DFPT Γ-point phonons, permittivity and Born charges with their ground state (12 atoms, 36 k-points, further k-points of its own for the field's response): 44 s on 16 vCPUs (AMD EPYC).", "pydefect, finite-size charge corrections, 26 runs: 2 to 6 s each on 4 vCPUs (AMD EPYC), summing to 89 s.", "Its runs, timed or not, include those on the perfect crystal, and the semilocal search for the defect's structures."]}}